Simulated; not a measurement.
{"formula": "Ba8Sr6Ir", "space_group": "R-3", "property": "Bader charges", "method": {"name": "r²SCAN, with Bader's analysis of the density", "program": "our DFT code", "known_error": "In our tests on over 100 crystals, our DFT code's and VASP's mean charges of an element differed by 0.01 e in the median, and by about 0.3 e at most, in perchlorates, where our DFT code's match a calculation with all the electrons."}, "notes": ["Sites are numbered by element in the order of the structure's list, and are given only where an element's atoms differ by 0.05 e or more.", "A Bader charge is not an oxidation state: in a salt it's usually smaller, and in an alloy it also counts how the atoms share the space.", "Our own script averages the atoms' charges, and gives any maximum of the density on a bond between two like atoms of a non-metal or metalloid to those atoms.", "The values leave out spin–orbit coupling.", "The remaining notes are on the crystal's structure and ground state.", "r²SCAN can give a metal moments that are too large, or that the real one lacks, and can choose the wrong order."], "caution": "Some of these results are doubtful; see the notes after them.", "structure": {"cell": {"a": 11.827, "c": 21.984}, "sites": [["Ba", "6c", 0, 0, 0.2554], ["Ba", "18f", 0.046, 0.2296, 0.9205], ["Sr", "18f", 0.0575, 0.2368, 0.4194], ["Ir", "3a", 0, 0, 0]], "relaxed_in": "r²SCAN", "starting_structure": "a calculated one from the Alexandria database"}, "values": {"mean_charges_e": null}, "ground_state": {"method": "r²SCAN", "program": "our DFT code", "energy_above_hull_meV_per_atom": 2, "magnetic_order": "ferromagnetic", "kind_of_order_is_decided_in_this_method": false}, "notes_on_the_results": {"notes": ["A run for this analysis departs from the ground state's: a moment differs by 1.01 μB. So one of the two isn't converged, or they are in different states. For that reason its figures, which follow, don't count as the crystal's values.", "Bader charges, in e, as each element's mean: Ba +0.56, Sr −0.38 and Ir −2.20.", "Where an element's atoms differ, their charges by site are: Ba1 +0.18 and Ba2 +0.69.", "The atoms' regions have mean volumes, in Å³, of: Ba 51.3, Sr 71.9 and Ir 46.0."]}, "run_times": {"this_property": ["Our DFT code, r²SCAN single point with Bader charges, 2 runs (15 atoms, 5×5×5 k-mesh, spin-polarised): 6.0 to 6.5 min each on 16 vCPUs (AMD EPYC)."]}}